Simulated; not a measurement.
{"formula": "Ni8ZnSi2", "space_group": "C2/m", "property": "orbital make-up of the electronic states", "method": {"name": "r²SCAN, with Löwdin's projections of the states", "program": "our DFT code", "known_error": "In our tests on 61 crystals, our DFT code and VASP agreed within 0.05 eV on a centre and 1 point on a share nine times in ten, but another choice of orbitals often changes a share by 10 to 60% of itself, and typically moves a centre by 0.1 eV, or by 0.3 for an early metal's d and 0.7 for a metal's p."}, "notes": ["Our DFT code projects the states on free atoms' orbitals, made orthogonal by Löwdin's method, and our own script averages over energy, so counts and shares are approximate.", "A shell's centre is the mean energy of the middle 80% of its filled states, over all its element's atoms, and its marks are the means around their 10% and 90% points. Its count includes its share of the bonds, so a formally empty shell has one too.", "In our tests against measurement (in arXiv:1505.05245 and arXiv:2007.11150), r²SCAN put the d states of Zn and Cd 1.6 to 3.2 eV too high.", "Energies are from the Fermi level, and states are counted down to −12 eV, or −17 for Zn 3d and Si 3p. A shell may have gaps between its marks, so its centre is a mean and needn't be a level. Weight in a distant band can pull a mark far out, and the centre too.", "Densities of states are of both spins, and are converged to about 5%, except beside narrow peaks and in dips. Those at the Fermi level are averaged over about 0.1 eV, so beside a steep edge they take in its tail.", "The rest of the states lies in shells that aren't named, such as most elements' outer s, or in no orbital, as between the atoms. Most metals' empty p shells aren't projected on, so their neighbours' counts and shares take in part of that weight."], "structure": {"cell": {"a": 12.321, "b": 3.607, "c": 5.649, "beta": 109.5}, "sites": [["Ni", "4i", 0.1007, 0, 0.469], ["Ni", "4i", 0.1784, 0, 0.9224], ["Ni", "4i", 0.3454, 0, 0.7767], ["Ni", "4i", 0.4602, 0, 0.2736], ["Zn", "2a", 0, 0, 0], ["Si", "4i", 0.2841, 0, 0.3342]], "relaxed_in": "r²SCAN", "starting_structure": "a calculated one from the Alexandria database"}, "values": {"filled_shells": {"Ni 3d": {"electrons_per_atom": 8.9, "centre_eV": -2.02, "lower_mark_eV": -4.0, "upper_mark_eV": -0.6}, "Zn 3d": {"electrons_per_atom": 10.0, "centre_eV": -7.34, "lower_mark_eV": -7.5, "upper_mark_eV": -6.7}, "Si 3p": {"electrons_per_atom": 3.1, "centre_eV": -5.08, "lower_mark_eV": -8.0, "upper_mark_eV": -2.0}}, "states_at_the_fermi_level_per_eV_per_atom": 0.6, "mean_states_per_eV_per_atom_in_ranges_from_the_fermi_level": {"−1.5 to 0 eV": 1.77, "−0.3 to 0 eV": 0.89, "0 to 0.3 eV": 0.58, "0 to 1.5 eV": 0.4}, "shares_at_the_fermi_level_percent": {"Ni 3d": 80, "Si 3p": 7, "the rest": 13}, "states_at_the_fermi_level_per_eV_per_atom_of_its_element": {"Ni 3d": 0.66, "Zn 3d": 0.015, "Si 3p": 0.22}}, "ground_state": {"method": "r²SCAN", "program": "our DFT code", "energy_above_hull_meV_per_atom": 64, "magnetic_order": "none"}, "notes_on_the_results": {"notes": ["Within 1.5 eV of the Fermi level the density of states, per eV and atom and averaged over about 0.1 eV, is highest (2.59) at −1.20 eV. Within 1.5 eV of the Fermi level it is lowest (0.24) at +1.45 eV.", "The remaining notes are on the crystal's structure and ground state.", "Another structure of this formula, one from Alexandria in space group Immm, lies 15 meV per atom below the crystal."]}, "run_times": {"this_property": ["Our DFT code, r²SCAN single point with density of states (11 atoms, 700 k-points, 4,693-point k-mesh for the density of states): 2.5 min on 16 vCPUs (Intel Xeon)."]}}